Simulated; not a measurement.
{"formula": "MgCdCr4O8", "space_group": "F-43m", "property": "relaxed structure and formation energy", "method": {"name": "r²SCAN+U (U = 1 eV on Cr)", "program": "dft", "known_error": "On oxides and halides with a U in our tests, it missed measured formation enthalpies by 0.03 eV per atom and volumes by 1% on average. Its competing phases and elements may have used any of our builds. Put on one zero, their energies agreed within 0.13 meV per atom in nine of ten, but about one magnetic run in fifty ended in another state."}, "notes": ["A learned potential took the relaxation's first steps, and DFT finished it. No distortion of lower symmetry was looked for, except any that an order of spins or orbitals brings, so the crystal may be unstable against one.", "The hull is built from a list of measured and predicted phases of these elements, in the same method. Most of those were relaxed by a learned potential and then loosely by DFT, which in a few left the potential's cell as it was.", "The energies of the metals with a U, and of O₂, F₂ and Cl₂, each have a shift that is fitted to measured formation enthalpies.", "A label such as O1 counts that element's sites, in the structure's order.", "The formation energy is relative to hcp Mg, hcp Cd, Cr's fitted energy and O₂'s fitted energy.", "Our list of phases has no other structure of this formula, so none was compared.", "Its gap is called direct or indirect in the zone of the magnetic cell, which is twice as large as the crystal's primitive cell and folds its bands.", "In our tests on oxides, the gap in r²SCAN with a U missed measured ones by 0.5 eV on average, and was about as often too wide as too narrow.", "r²SCAN+U can choose the wrong magnetic order, or give one to a crystal that really has none."], "caution": "Some of these results are doubtful; see the notes after them.", "structure": {"cell": {"a": 8.493}, "sites": [["Mg", "4a", 0, 0, 0], ["Cd", "4c", 0.25, 0.25, 0.25], ["Cr", "16e", 0.6257, 0.6257, 0.6257], ["O", "16e", 0.3935, 0.3935, 0.3935], ["O", "16e", 0.8637, 0.8637, 0.8637]], "relaxed_in": "r²SCAN+U (U = 1 eV on Cr)", "before_relaxation": {"source": "a calculated one, made by putting other elements into a structure from the Materials Project or the Crystallography Open Database and relaxing it with the learned potential PET-OMat", "space_group": "F-43m", "cell": {"a": 8.633}, "sites": [["Mg", "4a", 0, 0, 0], ["Cd", "4c", 0.25, 0.25, 0.25], ["Cr", "16e", 0.6253, 0.6253, 0.6253], ["O", "16e", 0.3932, 0.3932, 0.3932], ["O", "16e", 0.8633, 0.8633, 0.8633]]}}, "values": {"formation_energy_eV_per_atom": -2.357, "energy_above_hull_meV_per_atom": 12, "band_gap_eV": 2.88, "gap_is_direct": false, "least_direct_gap_eV": 2.89, "density_g_per_cm3": 5.13, "volume_Å3_per_atom": 10.94, "magnetic_order": "antiferromagnetic", "kind_of_order_is_decided_in_this_method": true, "net_moment_μB_per_formula_unit": 0.0, "dimensions_of_bonding": 3, "is_polar": false, "nearest_neighbours_Å": {"Cr–O": 1.99, "Mg–O": 2.01, "Cd–O": 2.11}, "neighbours": {"Mg": "4 O at 2.01 Å [MgO₄ tetrahedron]", "Cd": "4 O at 2.11 Å [CdO₄ tetrahedron]", "Cr": "6 O (3 at 1.99 and 3 at 2.03 Å) [CrO₆ octahedron, angles 80 to 97°]", "O1": "3 Cr at 1.99 Å and 1 Cd at 2.11 Å", "O2": "1 Mg at 2.01 Å and 3 Cr at 2.03 Å"}, "shortest_distances_of_other_pairs_Å": {"Cr–Cr": 2.99, "Mg–Cr": 3.52, "Cd–Cr": 3.52, "Mg–Cd": 3.68}, "lowest_mixture_of_other_formulas": [{"formula": "CdCr2O4", "space_group": "Fd-3m", "share_of_atoms": 0.5, "formation_energy_eV_per_atom": -2.118, "structure_is_from": "the Materials Project"}, {"formula": "MgCr2O4", "space_group": "Fd-3m", "share_of_atoms": 0.5, "formation_energy_eV_per_atom": -2.621, "structure_is_from": "the Materials Project"}], "energy_above_that_mixture_meV_per_atom": 12}, "notes_on_the_results": {"notes": ["Through its 4 O, Mg shares corners with 12 Cr. Through its 4 O, Cd shares corners with 12 Cr. Through its 6 O, Cr shares edges with 6 Cr, and corners with 3 Mg and 3 Cd.", "In its magnetic order, a distortion strains the crystal by up to 0.4% and shifts atoms by up to 0.01 Å, which is averaged out in the structure that is given.", "Occupations of the d shells' natural orbitals, out of 1 for each spin, with U = 1 eV on Cr: Cr, majority 0.98 × 3, 0.31, 0.30 and minority 0.24, 0.23, 0.09, 0.08 × 2."]}, "run_times": {"relaxation_and_ground_state": ["r²SCAN+U single point, 10 runs: from 9 s (14 atoms, 4×4×4 k-mesh, light settings) to 28 s (28 atoms, 32 k-points, spin-polarised, light settings) on 4 vCPUs (Intel Xeon), summing to 3.1 min.", "r²SCAN+U single point (28 atoms, 108 k-points, spin-polarised): 30 s on 16 vCPUs (Intel Xeon).", "r²SCAN+U relaxation (14 atoms, 4×4×4 k-mesh, spin-polarised, 5 steps): 25 s on 4 vCPUs (Intel Xeon).", "r²SCAN+U relaxation (28 atoms, 36 k-points, spin-polarised, 5 steps): 14 s on 16 vCPUs (Intel Xeon).", "r²SCAN+U single point with band energies, 3 runs (28 atoms, 108 k-points, spin-polarised): from 51 s (bands at 47 k-points) to 79 s (bands at 65 k-points) on 16 vCPUs (Intel Xeon), summing to 3.1 min.", "Together these used 75 vCPU-minutes."]}}